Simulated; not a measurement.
{"formula": "Rh2CuB", "space_group": "Cmcm", "property": "relaxed structure and formation energy", "method": {"name": "r²SCAN", "program": "dft", "known_error": "On alloys and other crystals with few anions or none in our tests, it missed measured formation enthalpies by 0.05 eV per atom and volumes by 1.5% on average. Its competing phases and elements may have used any of our builds. Put on one zero, their energies agreed within 0.13 meV per atom in nine of ten, but about one magnetic run in fifty ended in another state."}, "notes": ["A learned potential took the relaxation's first steps, and DFT finished it. No distortion of lower symmetry was looked for, except any that an order of spins or orbitals brings, so the crystal may be unstable against one.", "The hull is built from a list of measured and predicted phases of these elements, in the same method. Most of those were relaxed by a learned potential and then loosely by DFT, which in a few left the potential's cell as it was.", "In our tests the cohesive energies of 22 transition metals missed by 0.4 eV per atom on average, and a compound carries its elements' errors in proportion.", "The states at the Fermi level are averaged over about 0.1 eV.", "The formation energy is relative to fcc Rh, fcc Cu and α-rhombohedral B.", "Our list of phases has no other structure of this formula, so none was compared."], "structure": {"cell": {"a": 2.871, "b": 11.455, "c": 5.616}, "sites": [["Rh", "8f", 0, 0.1476, 0.0053], ["Cu", "4c", 0, 0.4991, 0.25], ["B", "4c", 0, 0.2919, 0.25]], "relaxed_in": "r²SCAN", "before_relaxation": {"source": "a calculated one from the Alexandria database", "space_group": "Cmcm", "cell": {"a": 2.914, "b": 11.619, "c": 5.645}, "sites": [["Rh", "8f", 0, 0.1489, 0.0056], ["Cu", "4c", 0, 0.4989, 0.25], ["B", "4c", 0, 0.2938, 0.25]]}}, "values": {"formation_energy_eV_per_atom": -0.254, "energy_above_hull_meV_per_atom": 0, "cohesive_energy_eV_per_atom": 5.5, "band_gap_eV": 0.0, "states_at_fermi_level_per_eV_per_atom": 0.67, "unenhanced_sommerfeld_coefficient_mJ_per_K2_per_mol_of_atoms": 1.57, "density_g_per_cm3": 10.08, "volume_Å3_per_atom": 11.54, "magnetic_order": "none", "dimensions_of_bonding": 3, "is_polar": false, "nearest_neighbours_Å": {"Rh–B": 2.14, "Cu–B": 2.37}, "neighbours": {"Rh": "3 B (2 at 2.14 and 1 at 2.15 Å), 4 Cu (2 at 2.62 and 2 at 2.63 Å) and 6 Rh (3 at 2.75 and 3 at 2.87 Å)", "Cu": "1 B at 2.37 Å, 8 Rh (4 at 2.62 and 4 at 2.63 Å) and 4 Cu (2 at 2.81 and 2 at 2.87 Å)", "B": "6 Rh (4 at 2.14 and 2 at 2.15 Å) and 1 Cu at 2.37 Å"}, "lowest_mixture_of_other_formulas": [{"formula": "Rh5Cu5B2", "space_group": "F-43m", "share_of_atoms": 0.6, "formation_energy_eV_per_atom": -0.168, "structure_is_by_analogy": true}, {"formula": "Rh3B2", "space_group": "P6_3/mmc", "share_of_atoms": 0.25, "formation_energy_eV_per_atom": -0.376, "structure_is_from": "our own calculations"}, {"formula": "Rh2B", "space_group": "P2_1/m", "share_of_atoms": 0.15, "formation_energy_eV_per_atom": -0.316, "structure_is_from": "our own calculations"}], "energy_above_that_mixture_meV_per_atom": -12}, "notes_on_the_results": {"notes": ["The relaxed crystal is itself among the listed phases, one from Alexandria.", "No lower state came from starting with parallel or opposed spins."]}, "run_times": {"relaxation_and_ground_state": ["The learned potential PET-MAD, first guess at the structure, which DFT may not use (8 atoms): 16 s on 4 vCPUs (AMD EPYC).", "r²SCAN single point, 10 runs (8 atoms): from 8 s (400 k-points, light settings) to 23 s (360 k-points, spin-polarised, light settings) on 4 vCPUs (AMD EPYC), summing to 2.7 min.", "r²SCAN single point, 2 runs (16 atoms, 200 k-points, spin-polarised, light settings): 14 to 17 s each on 16 vCPUs (AMD EPYC).", "r²SCAN relaxation, 2 runs (8 atoms): 8 s (400 k-points, 5 steps) and 14 s (1,120 k-points, 4 steps) on 16 vCPUs (AMD EPYC).", "r²SCAN single point with band energies (8 atoms, 540 k-points, bands at 382 k-points): 8 s on 16 vCPUs (AMD EPYC).", "Together these used 28 vCPU-minutes."]}}